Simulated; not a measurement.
{"formula": "V0.5Ti1.5O3", "space_group": "C2/c", "property": "random alloy", "of": {"alloy": "(V1-xTix)2O3", "x": 0.75}, "method": {"name": "r²SCAN+U (U = 1.4 eV on Ti and 1 eV on V) on a special quasirandom cell of 60 atoms, at 0 K and without the entropy of mixing; the gap is HSE06's without spin–orbit coupling, from that cell's highest filled level to its lowest empty one", "program": "The DFT code, and icet 4.0 for the arrangement", "known_error": "In our tests on seven magnetic oxides of Ti or V, HSE06's gap was 0.9 to 2.2 eV wider than the measured one."}, "notes": ["Those differ slightly, which adds to the error of any difference between the runs, and can by itself fail a check.", "The gap is that of one small arrangement, whose outermost levels may lie on a few atoms, so it can differ in a larger cell.", "HSE06 can hold up the moments of an open d shell, and open a false gap in a compound that is really a metal, or make a real gap far too wide.", "r²SCAN+U can choose the wrong magnetic order for an end member, or give one to a crystal that really has none.", "The distances are means over each shared site's 6 nearest atoms in the structure that is given, and leave out any bond that the cell has formed since.", "The formation energy is relative to Ti's fitted energy, V's fitted energy and O₂'s fitted energy.", "Our list of phases has no other structure of this formula, so none was compared."], "caution": "Some of these results are doubtful; see the notes after them.", "structure": {"cell": {"a": 8.873, "b": 5.12, "c": 5.571, "beta": 122.78}, "sites": [[{"V": 0.25, "Ti": 0.75}, "8f", 0.0998, 0.2483, 0.0504], ["O", "4e", 0, 0.0543, 0.25], ["O", "8f", 0.1533, 0.4037, 0.7485]], "relaxed_in": "r²SCAN+U", "starting_structure": "one between the relaxed V2O3 and Ti2O3, both begun in the structure of V2O3, which is a measured one from the Crystallography Open Database"}, "values": {"band_gap_eV": 1.39, "mixing_energy_meV_per_atom": -18.6, "interaction_parameter_eV_per_shared_site": -0.248, "formation_energy_eV_per_atom": -3.009, "net_spin_moment_μB_per_atom": 0.0, "mean_sizes_of_spin_moments_in_atomic_spheres_μB": {"Ti": 0.43, "V": 2.02}, "density_g_per_cm3": 4.53, "volume_Å3_per_atom": 10.64, "volume_above_vegards_law_percent": -0.1, "mean_lengths_of_the_given_structures_bonds_Å": {"V–O": 2.11, "Ti–O": 2.05}}, "ground_state": {"method": "r²SCAN+U", "program": "dft", "energy_above_hull_meV_per_atom": 16}, "notes_on_the_results": {"notes": ["The cell didn't keep the structure that is given, since the atoms of one kind of site moved 0.10 Å together, so its values are those of a distorted form.", "Among measured and predicted phases the hull is of Ti2O3 (Immm) and TiVO3 (R-3), and lies 35 meV per atom below the end members in this structure, from which the mixing energy is taken.", "The cell's spins were started in the antiferromagnetic order that was found for Ti2O3, with its ions' orbitals filled as in the end members. No other start was tried, so a lower state may exist, and a real alloy's spins may be disordered. The mixing energy is taken from each end member's own lowest state, which for V2O3 is antiferromagnetic.", "A U can give moments to a compound with one d electron that really has none, as it does the metal SrVO₃, and VO₂, whose ions really pair. An end member here has similarly small moments, so the alloy's values may share that doubt.", "The structure is the supercell's average, in V2O3's symmetry, and the atoms lie up to 0.14 Å from its sites. A learned potential took the relaxation's first steps, and DFT finished it."]}, "run_times": {"this_property": ["r²SCAN+U single point, 18 runs: from 5 s (10 atoms, 320 k-points, light settings) to 43 s (20 atoms, 48 k-points, spin-polarised) on 4 vCPUs, summing to 4.6 min.", "r²SCAN+U single point, 114 runs: from 6 s (20 atoms, 200 k-points, spin-polarised, light settings) to 10 min (60 atoms, 60 k-points, spin-polarised) on 16 vCPUs, summing to 59 min.", "r²SCAN+U search for the lowest filling of the orbitals, 6 runs (spin-polarised, light settings): from 11 s (20 atoms, 18 k-points) to 3.0 min (20 atoms, 12 k-points) on 4 vCPUs, summing to 7.3 min.", "r²SCAN+U relaxation (10 atoms, 432 k-points, spin-polarised, 5 steps): 16 s on 4 vCPUs (Intel Xeon 6975P-C).", "r²SCAN+U relaxation, 23 runs: from 18 s (20 atoms, 90 k-points, spin-polarised, 10 steps) to 16 min (60 atoms, 36 k-points, spin-polarised, 7 steps) on 16 vCPUs (AMD EPYC), summing to 41 min.", "r²SCAN+U single point with band energies, 10 runs (spin-polarised): from 7 s (20 atoms, 200 k-points, bands at 8 k-points) to 13 min (60 atoms, 60 k-points, bands at 157 k-points) on 16 vCPUs (AMD EPYC), summing to 23 min.", "The learned potential PET-MAD, first guess at the structure, which DFT may not use (20 atoms): 13 s on 4 vCPUs (AMD EPYC).", "r²SCAN+U single point, 4 runs (20 atoms, 90 k-points, spin-polarised, light settings): 58 s to 3.8 min each on 16 vCPUs (AMD EPYC), summing to 7.1 min.", "The learned potential PET-OMat, relaxations of the shaken end members, with the choice of their supercell (60 atoms): 28 s on 4 vCPUs (Intel Xeon).", "icet and the learned potential PET-OMat, search for a special quasirandom structure, and its relaxation to start DFT from (60 atoms): 25 s on 4 vCPUs (Intel Xeon).", "r²SCAN+U relaxation, unconverged (60 atoms, 36 k-points, spin-polarised, 6 steps): 31 min on 16 vCPUs (AMD EPYC).", "HSE06 single point with band energies, 2 runs (60 atoms, 12 k-points, bands at 2 k-points, spin-polarised): 25 to 74 min each on 32 vCPUs (AMD EPYC).", "PBEsol+U single point, 2 runs (60 atoms, 6 k-points, spin-polarised): 18 to 28 s each on 16 vCPUs (AMD EPYC).", "PBEsol+U search for the lowest filling of the orbitals (60 atoms, 6 k-points, spin-polarised, light settings): 3.6 min on 16 vCPUs (AMD EPYC).", "Together these used 98 vCPU-hours.", "Its runs, timed or not, include those on its pure end members."]}}